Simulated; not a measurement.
{"formula": "ThSe3", "space_group": "P2_1/m", "property": "phonon spectrum", "method": {"name": "harmonic phonons by finite displacements in r²SCAN+rVV10", "program": "The DFT code for the forces and phonopy 4.13 for the interpolation, with our own scripts for the force constants and sums", "known_error": "In our tests of r²SCAN on insulators without moments, the highest optical frequency at Γ, without any longitudinal shift, was typically 1.3% from the measured one (91 crystals) and the entropy at 298 K 1.2% (62), with nine in ten within about 6 and 4%, but one soft polar mode was 30% too low."}, "notes": ["The force constants are from frozen waves at 8 distinct wavevectors, on a superlattice that is at least 8 Å across.", "The LO–TO splitting is from Born charges and ε∞ found by perturbation theory with r²SCAN.", "The sums over the modes are given whether or not the crystal survives to each temperature, and leave out anharmonicity and thermal expansion.", "An instability between the calculated wavevectors could be missed, as could a weak one to a uniform strain.", "The Debye temperature is that of a Debye spectrum with the same mean frequency, and can lie far from the usual one, which rests on the sound waves.", "The dispersion's lines are in the reciprocal axes of the conventional cell, and run from Γ up to the wave that doubles the primitive cell. A point with * is interpolated, which is least sure for the lowest branches, and can make a real mode imaginary. At ζ = 0 the longitudinal modes have their shift for that direction. On a superlattice under 10 Å across, a low mode with * can be off by half or more, as one was in our test of HfVGe.", "Wavevectors q are in the reciprocal axes of the conventional cell.", "The vibrations are calculated without spin–orbit coupling, which can shift them with such heavy atoms.", "The remaining notes are on the crystal's structure and ground state.", "The gap in r²SCAN+rVV10 is typically 20 to 30% too narrow, by our tests."], "caution": "Some of these results are doubtful; see the notes after them.", "structure": {"cell": {"a": 5.746, "b": 4.239, "c": 9.624, "beta": 97.33}, "sites": [["Th", "2e", 0.2161, 0.25, 0.3412], ["Se", "2e", 0.0355, 0.25, 0.8334], ["Se", "2e", 0.6255, 0.25, 0.8437], ["Se", "2e", 0.736, 0.25, 0.4388]], "relaxed_in": "r²SCAN+rVV10", "starting_structure": "a calculated one from the Materials Project"}, "values": {"has_imaginary_modes": false, "highest_frequency_cm-1": 293, "optical_frequencies_at_gamma_cm-1": [44, 45, 51, 61, 77, 101, 103, 120, 132, 140, 142, 142, 143, 144, 148, 162, 163, 180, 180, 285, 288], "frequencies_at_zone_boundary_cm-1": {"q = (0, 0, 1/2)": [14, 19, 28, 36, 47, 52, 60, 67, 102, 102, 121, 132, 140, 141, 142, 145, 147, 148, 161, 162, 180, 194, 287, 288], "q = (1/2, 0, 0)": [36, 37, 41, 45, 65, 71, 83, 84, 111, 111, 125, 125, 138, 139, 142, 143, 148, 154, 170, 173, 184, 187, 291, 293], "q = (1/2, 0, 1/2)": [36, 38, 40, 40, 65, 70, 85, 87, 111, 111, 125, 125, 137, 141, 142, 142, 147, 149, 171, 175, 184, 185, 291, 293], "q = (0, 1/2, 0)": [43, 43, 48, 48, 53, 53, 94, 94, 125, 125, 132, 132, 137, 137, 143, 143, 149, 149, 168, 168, 172, 172, 284, 284], "q = (0, 1/2, 1/2)": [43, 43, 49, 49, 53, 53, 92, 92, 125, 125, 132, 132, 136, 136, 143, 143, 151, 151, 168, 168, 172, 172, 284, 284], "q = (1/2, 1/2, 0)": [51, 51, 68, 68, 79, 79, 95, 95, 126, 126, 133, 133, 140, 140, 142, 142, 146, 146, 169, 169, 181, 181, 290, 290], "q = (1/2, 1/2, 1/2)": [52, 52, 67, 67, 77, 77, 97, 97, 127, 127, 133, 133, 139, 139, 142, 142, 145, 145, 169, 169, 181, 181, 290, 290]}, "dispersion_cm-1": {"(ζ, 0, 0)": {"ζ = 0": [0, 0, 0, 44, 46, 51, 61, 77, 101, 103, 120, 132, 141, 142, 142, 143, 144, 148, 163, 180, 180, 193, 285, 288], "ζ = 1/8*": [9, 12, 24, 48, 51, 51, 65, 76, 102, 104, 120, 132, 138, 141, 142, 144, 148, 150, 163, 173, 184, 193, 286, 288], "ζ = 1/4*": [19, 22, 41, 48, 55, 62, 72, 76, 106, 107, 121, 130, 136, 141, 142, 144, 151, 155, 164, 167, 186, 193, 288, 290], "ζ = 3/8*": [30, 32, 45, 46, 63, 69, 78, 82, 110, 110, 123, 128, 136, 140, 142, 143, 150, 155, 167, 170, 185, 190, 290, 292], "ζ = 1/2": [36, 37, 41, 45, 65, 71, 83, 84, 111, 111, 125, 125, 138, 139, 142, 143, 148, 154, 170, 173, 184, 187, 291, 293]}, "(0, ζ, 0)": {"ζ = 0": [0, 0, 0, 44, 45, 51, 61, 77, 101, 103, 120, 132, 140, 142, 142, 143, 148, 162, 163, 180, 180, 198, 285, 288], "ζ = 1/8*": [16, 18, 42, 44, 45, 60, 62, 75, 105, 106, 122, 130, 140, 142, 143, 146, 148, 159, 162, 176, 179, 196, 285, 287], "ζ = 1/4*": [30, 33, 43, 46, 57, 64, 79, 81, 112, 113, 124, 131, 139, 140, 143, 144, 152, 155, 161, 166, 176, 192, 284, 286], "ζ = 3/8*": [40, 43, 43, 48, 55, 56, 88, 96, 120, 121, 129, 135, 136, 138, 142, 147, 147, 150, 163, 165, 172, 183, 284, 285], "ζ = 1/2": [43, 43, 48, 48, 53, 53, 94, 94, 125, 125, 132, 132, 137, 137, 143, 143, 149, 149, 168, 168, 172, 172, 284, 284]}, "(0, 0, ζ)": {"ζ = 0": [0, 0, 0, 44, 45, 51, 61, 77, 101, 103, 120, 132, 140, 142, 143, 143, 144, 148, 162, 163, 180, 194, 287, 288], "ζ = 1/8*": [5, 7, 10, 42, 47, 51, 61, 75, 101, 103, 120, 132, 140, 142, 143, 144, 144, 148, 162, 163, 180, 194, 287, 288], "ζ = 1/4*": [9, 13, 19, 39, 49, 50, 60, 72, 101, 103, 121, 132, 140, 142, 143, 145, 145, 148, 162, 163, 180, 194, 287, 288], "ζ = 3/8*": [13, 17, 26, 37, 48, 51, 60, 69, 101, 102, 121, 132, 140, 141, 143, 145, 146, 148, 162, 162, 180, 194, 287, 288], "ζ = 1/2": [14, 19, 28, 36, 47, 52, 60, 67, 102, 102, 121, 132, 140, 141, 142, 145, 147, 148, 161, 162, 180, 194, 287, 288]}}, "density_of_states": {"bin_width_cm-1": 20, "percent_of_modes": [0, 4, 13, 10, 6, 5, 18, 18, 11, 6, 0, 0, 0, 0, 8]}, "mean_frequency_cm-1": 129, "mean_frequency_by_element_cm-1": {"Th": 105, "Se": 138}, "debye_temperature_of_the_mean_frequency_K": 248, "widest_gap_cm-1": 86, "branch_groups": [{"branches": 22, "range_cm-1": [0, 198], "kinetic_energy_percent": {"Se": 73, "Th": 27}}, {"branches": 2, "range_cm-1": [284, 293], "kinetic_energy_percent": {"Se": 99}}], "zero_point_energy_meV_per_atom": 24.1, "vibrational_free_energy_meV_per_atom": {"50 K": 23, "100 K": 17, "200 K": -9, "298 K": -46, "600 K": -203, "1000 K": -471}, "vibrational_entropy_J_per_K_mol_atoms": {"50 K": 6.6, "100 K": 16.8, "200 K": 31.4, "298 K": 40.7, "600 K": 57.8, "1000 K": 70.5}, "isochoric_heat_capacity_J_per_K_mol_atoms": {"50 K": 10.6, "100 K": 18.5, "200 K": 22.9, "298 K": 24.0, "600 K": 24.7, "1000 K": 24.9}, "isochoric_specific_heat_at_298_K_J_per_g_K": 0.204, "mean_on_site_force_constant_N_per_m": {"Th": 189, "Se": 109}, "rms_displacement_along_one_axis_at_298_K_Å": {"Th": 0.093, "Se": 0.116}, "rms_displacement_along_one_axis_at_0_K_Å": {"Th": 0.031, "Se": 0.046}, "rms_displacement_by_axis_at_298_K_Å": {"Th": {"a": 0.093, "b": 0.077, "c": 0.107}, "Se": {"a": 0.112, "b": 0.11, "c": 0.125}}}, "ground_state": {"method": "r²SCAN+rVV10", "program": "dft", "energy_above_hull_meV_per_atom": 6, "magnetic_order": "none"}, "notes_on_the_results": {"notes": ["The optical frequencies at Γ are without the shift of the longitudinal modes, which takes none above the highest.", "The zone's boundary is listed only where a wave doubles the cell. The softest mode there has 55% of its kinetic energy on Th and 45% on Se, and moves the atoms mostly along a.", "The displacements are rough, since they rest on long waves that slide layers, chains or molecules past one another."]}, "run_times": {"this_property": ["r²SCAN+rVV10 single point (8 atoms, 128 k-points): 22 s on 4 vCPUs (AMD EPYC).", "r²SCAN+rVV10 single point, 64 runs: from 11 s (8 atoms, 128 k-points) to 31 s (16 atoms, 64 k-points) on 16 vCPUs (AMD EPYC), summing to 23 min.", "r²SCAN DFPT permittivity and Born charges with their ground state (8 atoms, 72 k-points, further k-points of its own for the field's response): 40 s on 16 vCPUs (AMD EPYC).", "phonopy, phonon spectrum and thermal properties from given force constants (8 atoms): 2 s on 4 vCPUs (AMD EPYC).", "phonopy, phonon density of states from given force constants (8 atoms): 2 s on 4 vCPUs (AMD EPYC).", "phonopy, phonon dispersion from given force constants (8 atoms): 2 s on 4 vCPUs (AMD EPYC).", "Together these used 6.3 vCPU-hours."]}}